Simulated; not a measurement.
{"formula": "V6CoAs", "space_group": "Pm-3", "property": "magnetocrystalline anisotropy and orbital moments", "method": {"name": "r²SCAN with spin–orbit coupling, by second variation with a local stand-in for r²SCAN's exchange–correlation kernel in the spins' response", "program": "dft", "known_error": "We haven't tested its orbital moments against measurements."}, "notes": ["Orbital moments are means over a site's atoms, within atomic spheres, in second variation, and positive where parallel to the atom's spin.", "The finest k-mesh has 432 points, with 67 empty bands and a smearing of 0.1 eV.", "The remaining notes are on the crystal's structure and ground state.", "r²SCAN puts the magnetic metals Cr, Fe and Co too low in energy beside many of their compounds, so one that has been made can seem unstable, most of all where that element is among its competing phases.", "r²SCAN can give a metal moments that are too large, or that the real one lacks, and can choose the wrong order."], "caution": "The crystal's structure or ground state is in some doubt; see the notes after the results.", "values": {"anisotropy_constant_MJ_per_m3": null, "spin_magnetisation_T": 0.26, "orbital_moments_μB": {"spins along a": {"Co": 0.041}}}, "structure": {"cell": {"a": 4.677}, "sites": [["V", "6f", 0.2443, 0, 0.5], ["Co", "1a", 0, 0, 0], ["As", "1b", 0.5, 0.5, 0.5]], "relaxed_in": "r²SCAN", "starting_structure": "a calculated one from the Open Quantum Materials Database"}, "ground_state": {"method": "r²SCAN", "program": "dft", "energy_above_hull_meV_per_atom": 62, "magnetic_order": "ferromagnetic", "kind_of_order_is_decided_in_this_method": false}, "notes_on_the_results": {"notes": ["Spin–orbit coupling is added to the collinear state by second variation. In r²SCAN the spin moments within atomic spheres are V 0.15, Co 1.13 μB.", "The crystal and its order are cubic, so to second order in the coupling no direction is favoured. The fourth-order constant that is left isn't calculated. In a metal it is usually some hundredths of a MJ/m³, but can be much more where an atom has a large orbital moment.", "The remaining notes are on the crystal's structure and ground state.", "The magnetic order is undecided, since the lowest states are too close to rank with confidence."]}, "run_times": {"this_property": ["r²SCAN single point with force-theorem magnetic anisotropy (8 atoms, 432 k-points, spin-polarised): 49 s on 4 vCPUs (AMD EPYC)."]}}